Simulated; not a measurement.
{"formula": "K3TlNp2S6", "space_group": "C2/m", "property": "band gap", "method": {"name": "HSE06, without phonons or spin–orbit coupling", "program": "dft", "known_error": "We have no test on such magnets, and in our tests on four magnetic dioxides of actinides HSE06 missed the measured gap by 0.3 eV on average."}, "notes": ["Whether the gap is direct is judged in the zone of the magnetic cell, which is twice as large as the crystal's primitive cell and folds its bands.", "Spin–orbit coupling, which is left out, splits a partly filled f shell, and may change this gap markedly.", "The remaining notes are on the crystal's structure and ground state.", "A partly filled 5f shell has several states in r²SCAN, and a calculation can end in one that is up to 0.1 eV per atom above the lowest, with another gap and another ranking of the magnetic orders.", "The ground state's moments on neptunium are the spins alone, without the orbital moments that spin–orbit coupling brings. The real moments on neptunium, and their order, may be quite different, or they may vanish.", "r²SCAN puts the filled 5f levels of neptunium too high and the empty ones too low, so the real gap may be much wider than r²SCAN's.", "r²SCAN+rVV10 can choose the wrong magnetic order, or give one to a crystal that really has none."], "structure": {"cell": {"a": 18.527, "b": 4.124, "c": 8.832, "beta": 103.34}, "sites": [["K", "2a", 0, 0, 0], ["K", "4i", 0.3488, 0, 0.6591], ["Tl", "2c", 0, 0, 0.5], ["Np", "4i", 0.3306, 0, 0.1648], ["S", "4i", 0.176, 0, 0.6366], ["S", "4i", 0.1776, 0, 0.0552], ["S", "4i", 0.4717, 0, 0.2323]], "relaxed_in": "r²SCAN+rVV10", "starting_structure": "a calculated one from the Alexandria database"}, "values": {"band_gap_eV": 1.5, "gap_type": "indirect", "least_direct_gap_eV": 1.53, "band_gap_with_spin_orbit_eV": null}, "ground_state": {"method": "r²SCAN+rVV10", "program": "dft", "energy_above_hull_meV_per_atom": 33, "band_gap_eV": 0.7, "band_gap_with_spin_orbit_eV": 0.65, "magnetic_order": "antiferromagnetic"}, "notes_on_the_results": {"notes": ["HSE06 with spin–orbit coupling isn't set up here for magnets. The change that the coupling makes in r²SCAN+rVV10 would leave a gap of 1.46 eV, but what it does to this partly filled shell there needn't hold in HSE06."]}, "run_times": {"this_property": ["HSE06 single point with band energies, 2 runs (24 atoms, 18 k-points, bands at 6 k-points, spin-polarised): 18 to 41 min each on 32 vCPUs (Intel Xeon).", "PBEsol+U single point, 2 runs (24 atoms, 6 k-points, spin-polarised): 36 s to 7.2 min each on 4 vCPUs (Intel Xeon).", "PBEsol+U search for the lowest filling of the orbitals (24 atoms, 6 k-points, spin-polarised, light settings): 13 min on 4 vCPUs (Intel Xeon).", "Together these used 33 vCPU-hours."]}}